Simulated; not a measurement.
{"formula": "AgSc(CO3)2", "space_group": "C2/c", "property": "electric field gradients and quadrupole couplings", "method": {"name": "r²SCAN", "program": "dft", "known_error": "In our tests on 74 crystals, 83 quadrupole couplings of various elements lay typically 10% from the measured ones, and within 25% four times in five, though small ones can be far off."}, "notes": ["The gradients are for atoms at rest. Vzz is the tensor's principal value of largest size. A coupling is the size of eQVzz/h, for the isotope's tabulated quadrupole moment Q (Stone, IAEA, INDC(NDS)-0833, 2021). A site's number counts its element's sites in the structure's order.", "The remaining notes are on the crystal's structure and ground state.", "r²SCAN puts Cu's and Ag's filled d levels too high, so such a compound's gap is typically 0.8 to 1.5 eV too narrow, and can close."], "caution": "Some of these results are doubtful; see the notes after them.", "structure": {"cell": {"a": 9.02, "b": 8.055, "c": 6.825, "beta": 117.05}, "sites": [["Ag", "4e", 0, 0.0725, 0.25], ["Sc", "4e", 0, 0.5793, 0.25], ["C", "8f", 0.2346, 0.357, 0.2672], ["O", "8f", 0.0846, 0.3755, 0.1069], ["O", "8f", 0.1589, 0.2325, 0.7514], ["O", "8f", 0.2388, 0.0584, 0.5602]], "relaxed_in": "r²SCAN", "starting_structure": "a calculated one from the Alexandria database"}, "values": {"sites": {"Ag": {"Vzz_1e21_V_per_m2": -14.3, "asymmetry": 0.49}, "Sc": {"Vzz_1e21_V_per_m2": 1.79, "asymmetry": 0.51, "Vzz_axis": "at 57° to its shortest bond (to O)", "isotope": "45Sc", "quadrupole_coupling_size_MHz": 9.53, "highest_NQR_line_MHz": 1.99}, "C": {"Vzz_1e21_V_per_m2": 2.79, "asymmetry": 0.17}, "O1": {"Vzz_1e21_V_per_m2": 11.6, "asymmetry": 0.52, "isotope": "17O", "quadrupole_coupling_size_MHz": 7.19, "highest_NQR_line_MHz": 2.06}, "O2": {"Vzz_1e21_V_per_m2": -13.2, "asymmetry": 0.9, "isotope": "17O", "quadrupole_coupling_size_MHz": 8.15, "highest_NQR_line_MHz": 2.19}, "O3": {"Vzz_1e21_V_per_m2": 10.8, "asymmetry": 0.37, "isotope": "17O", "quadrupole_coupling_size_MHz": 6.69, "highest_NQR_line_MHz": 1.96}}}, "ground_state": {"method": "r²SCAN", "program": "dft", "energy_above_hull_meV_per_atom": 34, "magnetic_order": "none"}, "notes_on_the_results": {"notes": ["Where the asymmetry is near 1, Vzz's sign and axis say little.", "The remaining notes are on the crystal's structure and ground state.", "The crystal lies 34 meV per atom above another structure of this formula, one from our own calculations in space group R-3."]}, "run_times": {"this_property": ["r²SCAN single point with electric field gradients (20 atoms, 175 k-points): 7 s on 16 vCPUs (AMD EPYC)."]}}